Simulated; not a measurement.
{"film": "amorphous Ga–Zn oxide (Ga:Zn = 1:2)", "defect": "one H in an oxygen vacancy", "method": "Plane-wave PAW DFT in VASP 6.6.1, with the potentials In_d, Ga_d_GW, Zn, O and H, at 450 eV, in a periodic amorphous cell of about 72 metal atoms, made self-consistent at the one k-point (¼, ¼, ¼). Each run begins with a rough one in PBEsol, which in a charged cell gives a BRMIX warning, as it starts from neutral atoms. Every run is a single point at a structure that r²SCAN relaxed in our DFT code, in a cell that a learned potential had quenched. A defect's structure is a minimum from a search about one site. It needn't be the lowest there, nor its charge the stable one. The cell has one defect for about 100 O, and a uniform background cancels any charge. Its O are matched to the perfect film's by the least movement, which also names any vacant site, and a distance from the defect is from the nearest of that site and its H. r²SCAN and LAK are meta-GGAs, and HSE06 is a screened hybrid. A shift is a core electron's binding energy, as XPS sees it, less its element's mean in the perfect cell. An initial-state shift has no hole, and is that of the depth of r²SCAN's 1s level, for the metals too. A shift with the hole comes from the cost in total energy of taking an electron from one atom's O 1s, In 3d, Ga 2p or Zn 2p shell and out of the cell, while the valence electrons relax, without spin, and the atoms and the other core electrons are held. That cost less the 1s level's depth is set against its mean over eight O, or two atoms of that metal, drawn at random from the perfect cell, and the difference is added to the initial-state shift. A defect's cell is aligned with the perfect one on the levels of the half of the atoms that lie furthest from the defect. The atoms described are any hydroxyl's O, the nearest metal to any H on metal and, where electrons are trapped, the nearby metal or pair of metals whose spheres gain most s electrons in r²SCAN. Beside an H, those must also match the metals that hold the electrons in our DFT code. If that leaves no O or no metal, the most changed one is added, which is that within 4 Å whose 1s level the defect moves most, up or down. In, Ga and Zn count as bonded to O within 2.65, 2.35 and 2.5 Å, and to H within 2.45, 2.2 and 2.25, and H to O within 1.3.", "film's_making": "The film is modelled by 7 cubic, periodic and stoichiometric cells of 156 atoms, with no surface and no hydrogen of their own. A learned potential cooled each from a melt, at 30 K/ps from 1,900 to 700 K, at no pressure. Most compositions were cooled more slowly, but those like this one then tend to crystallise. 1 more of this film's cells was dropped for beginning to crystallise. r²SCAN relaxed the cells to zero pressure, though a cube keeps a shear stress of about 1 GPa, and aged them: it put a vacancy (neutral, and +2) or a proton at each O, or a hydride beside each metal atom, relaxed, undid that and relaxed again, and kept any form that was over 0.04 eV lower with no O–O or metal–metal bond. A wider search can still find lower ones. A sputtered or ALD film isn't made so, and its structure may differ.", "known_errors": "An initial-state shift can have the wrong sign beside a defect: in our first 450 or so defects, r²SCAN's hole added 0.4 to 1.0 eV at a hydroxyl, and took 0.3 to 1.0 eV from a metal with trapped electrons, 0.2 ± 0.1 from a hydride's metal and 0.1 ± 0.2 from an O beside a vacancy. Beside a charged defect that was alone, with no free carriers, the shifts would be roughly 0.2 eV higher for each positive charge and lower for each negative one, which can be 100% of them, and that isn't added. The few drawn atoms leave the zero of the shifts with a hole unsure by about 0.04 eV, or 8% of a shift of 0.5 eV. In five defects' cells, a cutoff of 600 eV or four k-points moved r²SCAN's shifts by at most 0.01 eV, or 2% of their mean size. Between gases, such shifts were within about 5% of those of PySCF with all electrons, though each metal had only two or three gases. No larger cell was tried, and no second code has repeated a film.", "lab_check": "Against hydroxyls' measured O 1s shifts in eight crystalline hydroxides and oxyhydroxides, r²SCAN's were 14% (0.16 eV) off on average, mostly too small, which passes our bar of 25%. LAK's and HSE06's were 12% off. In amorphous InGaZnO₄, ZnGa₂O₄ and ZnAl₂O₄, seven separations of O 1s from a metal's line, less the same in that metal's own oxide, were 92% (0.23 eV) off in r²SCAN, which misses that bar, though the sources themselves scatter by 0.1 to 0.3 eV. The shifts of metal–metal bonds in GaSe and InSe had the right sign and were 33% too small, but are too few for a test. No shift at a vacancy or a hydride was checked.", "series": "XPS shifts: single H atoms in oxygen vacancies in amorphous Ga–Zn oxide (Ga:Zn = 1:2)", "cell": {"name": "cell 4, site 104", "atoms_with_no_defect": "Ga24 Zn48 O84", "side_Å": 12.56, "film's_density_g/cm³": 5.14}, "charge": "+1", "hydrogen_is": "H on metal", "metals_about_the_vacant_site_in_the_perfect_film": "Zn4", "atoms_within_4_Å_of_the_defect_or_described_below,_by_their_numbers_in_this_cell,_xyz_in_Å": "the vacant site: -0.21 0.47 -0.19; H 155: 0.00 0.00 0.00; Zn 41: 1.00 -0.02 -1.33; Zn 62: 0.74 0.39 1.48; Zn 40: -2.05 0.76 0.81; Zn 49: -0.46 2.61 -1.22; O 118: -0.74 1.47 2.11; O 89: 0.42 1.55 -2.48; O 93: -2.11 2.42 -0.14; O 78: 1.22 -1.77 -2.06; O 108: 0.20 -2.96 0.43; O 122: 2.71 0.94 -1.12; O 101: 1.51 -1.09 2.46; O 124: -2.75 -0.97 1.07; O 87: 2.12 1.67 1.73; Zn 34: -1.78 -2.72 0.70; Ga 0: 1.73 -2.60 1.41; Zn 37: -1.02 3.35 1.50; O 145: -1.92 -2.53 -1.32; Ga 12: -0.22 -2.95 -1.82; O 99: 0.09 4.09 -0.03; Ga 18: 3.14 2.07 0.33; Zn 66: 2.36 1.93 -2.86", "about_this_form": ["A wider search in r²SCAN has since found a lower form at this site and charge."], "atoms": [{"line": "O 1s of atom 89", "is": "the most changed O within 4 Å", "neighbours_(and_how_many_O_each_metal_has)": "Zn at 1.87 Å (3 O), Zn at 2.01 Å (4 O), Zn at 2.03 Å (3 O), Zn at 2.03 Å (5 O)", "from_the_defect_Å": 2.61, "in_the_perfect_film": "Zn at 1.94 Å (4 O), Zn at 1.95 Å (4 O), Zn at 1.97 Å (5 O), Zn at 2.02 Å (4 O)", "moved_from_there_Å": 0.14, "initial-state_shift_in_r²SCAN_eV": 0.57, "of_which_the_change_from_the_perfect_film_eV": 0.47, "shift_with_the_hole_eV": {"r²SCAN": 0.4, "LAK": 0.4, "HSE06": 0.43}}, {"line": "Zn 2p of atom 41", "is": "the nearest metal to an H on metal", "neighbours": "O at 1.91, 1.97 and 2.03 Å; H at 1.66 Å; nearest metal Zn at 2.83 Å", "from_the_defect_Å": 1.66, "in_the_perfect_film": "O at 1.89, 1.92, 2.02 and 2.03 Å; nearest metal Zn at 2.74 Å", "moved_from_there_Å": 0.25, "initial-state_shift_in_r²SCAN_eV": 0.85, "of_which_the_change_from_the_perfect_film_eV": 0.79, "shift_with_the_hole_eV": {"r²SCAN": 0.52, "LAK": 0.49, "HSE06": 0.55}}], "other_atoms_within_4_Å": {"columns": "the atom (and its neighbours), its distance from the defect in Å, its initial-state shift in r²SCAN, and the change in that from the perfect film, in eV", "rows": ["Zn 62 (3 O and 1 H, was 4 O) 1.71 0.56 0.66", "Zn 40 (3 O) 2.12 1.05 0.12", "Zn 49 (3 O, was 4 O) 2.38 1.36 0.81", "O 118 (Zn4) 2.56 0.02 0.44", "O 93 (Zn4) 2.72 0.52 0.27", "O 78 (GaZn3) 2.98 0.40 -0.04", "O 108 (Ga2Zn2) 3.00 0.16 -0.04", "O 122 (Ga2Zn2) 3.08 0.13 0.11", "O 101 (GaZn3) 3.09 0.41 -0.01", "O 124 (Zn4) 3.10 0.85 0.04", "O 87 (GaZn2, was GaZn3) 3.20 -0.05 -0.16", "Zn 34 (4 O) 3.33 -0.10 -0.10", "Ga 0 (4 O) 3.42 0.02 -0.06", "Zn 37 (4 O) 3.44 0.34 0.43", "O 145 (Ga2Zn) 3.44 -0.03 -0.06", "Ga 12 (5 O) 3.47 0.12 -0.06", "O 99 (Zn4) 3.64 0.70 0.18", "Ga 18 (4 O) 3.75 -0.26 -0.22", "Zn 66 (4 O) 3.98 0.30 0.13"]}, "initial-state_shifts_in_r²SCAN_of_the_cell's_83_O": {"mean_change_from_the_perfect_film_of_the_11_within_4_Å_eV": 0.11, "greatest_eV": {"here": 0.85, "at_the_same_sites_in_the_perfect_film": 0.81}, "number_over_+0.8_eV": {"here": 1, "at_the_same_sites_in_the_perfect_film": 1}}, "rough_addition_to_the_shifts_beside_the_defect_if_it_were_alone,_with_no_background_or_free_carriers,_as_a_point_charge_in_the_film's_calculated_static_permittivity_eV": 0.25, "mean_seconds_for_one_hole_on_16_vCPUs,_with_the_last_two_starting_from_r²SCAN's_orbitals": {"the start in PBEsol": 255, "r²SCAN": 287, "LAK": 329, "HSE06": 2318}, "run_times": ["r²SCAN ground state, with core levels and field gradients, in VASP, 2 runs (156 atoms): 450 to 521 s each on 16 vCPUs (AMD EPYC, Intel Xeon).", "single points with a core hole in r²SCAN, then LAK, then HSE06, in VASP, 2 runs (156 atoms): 3,101 to 3,282 s each on 16 vCPUs (AMD EPYC).", "LAK ground state, with core levels and field gradients, in VASP (156 atoms): 645 s on 16 vCPUs (AMD EPYC).", "HSE06 ground state, with core levels and field gradients, in VASP (156 atoms): 2,243 s on 16 vCPUs (AMD EPYC)."]}